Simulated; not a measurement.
{"formula": "LaPaPt2Ge2", "space_group": "P-3m1", "property": "Bader charges", "method": {"name": "r²SCAN, with Bader's analysis of the density", "program": "our DFT code", "known_error": "In our tests on over 100 crystals, our DFT code's and VASP's mean charges of an element differed by 0.01 e in the median, and by about 0.3 e at most, in perchlorates, where our DFT code's match a calculation with all the electrons."}, "notes": ["A Bader charge is not an oxidation state: in a salt it's usually smaller, and in an alloy it also counts how the atoms share the space.", "Our own script averages the atoms' charges, and gives any maximum of the density on a bond between two like atoms of a non-metal or metalloid to those atoms.", "Electrons between the atoms, as in an electride, count as an atom's unless the density has a maximum there.", "The values leave out spin–orbit coupling.", "The remaining notes are on the crystal's structure and ground state.", "Few compounds of Pa have been made, so a missing competing phase is likelier than usual.", "DFT can miss strong correlation in the 5f bands of protactinium, so the real states at the Fermi level may be quite different."], "structure": {"cell": {"a": 4.325, "c": 8.012}, "sites": [["La", "1a", 0, 0, 0], ["Pa", "1b", 0, 0, 0.5], ["Pt", "2d", "1/3", "2/3", 0.2906], ["Ge", "2d", "1/3", "2/3", 0.7514]], "relaxed_in": "r²SCAN", "starting_structure": "a calculated one from the Alexandria database"}, "values": {"mean_charges_e": {"La": 1.61, "Pa": 1.94, "Pt": -1.36, "Ge": -0.42}, "mean_basin_volumes_Å3": {"La": 22.0, "Pa": 19.6, "Pt": 24.3, "Ge": 19.8}}, "ground_state": {"method": "r²SCAN", "program": "our DFT code", "energy_above_hull_meV_per_atom": 0, "magnetic_order": "none"}, "run_times": {"this_property": ["Our DFT code, r²SCAN single point with Bader charges (6 atoms, 882 k-points): 42 s on 4 vCPUs (Intel Xeon)."]}}